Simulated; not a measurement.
{"formula": "AgCrSe2", "space_group": "R-3m", "property": "Bader charges", "method": {"name": "r²SCAN, with Bader's analysis of the density", "program": "our DFT code", "known_error": "In our tests on over 100 crystals, our DFT code's and VASP's mean charges of an element differed by 0.01 e in the median, and by about 0.3 e at most, in perchlorates, where our DFT code's match a calculation with all the electrons."}, "notes": ["A Bader charge is not an oxidation state: in a salt it's usually smaller, and in an alloy it also counts how the atoms share the space.", "Our own script averages the atoms' charges, and gives any maximum of the density on a bond between two like atoms of a non-metal or metalloid to those atoms.", "The remaining notes are on the crystal's structure and ground state.", "The crystal lies 33 meV per atom above another structure of this formula, a measured one (COD 9012117) in space group R3m.", "r²SCAN can choose the wrong magnetic order, or give one to a crystal that really has none."], "caution": "The crystal's structure or ground state is in some doubt; see the notes after the results.", "structure": {"cell": {"a": 3.72, "c": 19.918}, "sites": [["Ag", "3a", 0, 0, 0], ["Cr", "3b", 0, 0, 0.5], ["Se", "6c", 0, 0, 0.2372]], "relaxed_in": "r²SCAN", "starting_structure": "a calculated one from the Alexandria database"}, "values": {"mean_charges_e": {"Ag": 0.46, "Cr": 1.26, "Se": -0.86}, "mean_basin_volumes_Å3": {"Ag": 19.3, "Cr": 10.9, "Se": 24.7}}, "ground_state": {"method": "r²SCAN", "program": "our DFT code", "energy_above_hull_meV_per_atom": 33, "magnetic_order": "antiferromagnetic"}, "notes_on_the_results": {"notes": ["The remaining notes are on the crystal's structure and ground state.", "Without a U, the gap in r²SCAN of a compound with moments on an open d shell can be several times too narrow."]}, "run_times": {"this_property": ["Our DFT code, r²SCAN single point with Bader charges (8 atoms, 1,568 k-points, spin-polarised): 27 s on 16 vCPUs (AMD EPYC)."]}}